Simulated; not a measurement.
{"material": "amorphous SiO₂/largely crystalline HfO₂ with an oxide layer of 75% Y and 25% Rb", "family": "dipole layers between amorphous silica and largely crystalline hafnia", "design": {"dopant": "Y", "codopant": "Rb", "share": 25}, "added_cations_1e14_per_cm2": {"Rb": 1.81, "Y": 5.44}, "method": "Learned potentials made this structure. NEP89 quenched the two films, and PET-MAD relaxed them, and then, with every mass set to 25 u, melted the middle of the stack at 5000 K, held it at 3200 K for 4.5 ps, cooled it to 1400 K in 9 ps and then to 100 K, and relaxed it. r²SCAN at 500 eV (PAW, Γ point, dipole correction) then relaxed it for up to 12 steps, towards 0.12 eV/Å. Atoms tagged 0 stayed where the potentials put them, and those tagged 2 moved as one body. The undoped stacks' and crystalline oxides' values were calculated beforehand in the DFT code, with the same PAW files. A threshold shift is the vacuum step of a blank, which is the same stack with a layer of HfO₂, less this stack's.", "check_against_measurements": "This method missed its check: for six elements, differences between mean shifts were 0.32 V off, where 0.25 was allowed and predicting no change gives 0.44. That supports a large change's direction, and not its size. The other quantities are unchecked. No measured shift was compared for Rb. Measured with Y alone, in other stacks: −0.14 V for 0.1 nm of its oxide, and −0.22 V for 0.7 nm (Zheng et al., IEEE Transactions on Electron Devices, 2022).", "limits": "There is no silicon channel, gate metal or fixed charge, and the layer was put at the interface by hand. The potentials have no explicit long-range electrostatics. PET-MAD's energies favour large dipoles more than r²SCAN's do, so it probably exaggerates differences between layers. The slab's free faces can set its gap. The melt's height is fixed by an assumed volume for each oxide, which the added thickness mostly repeats.", "note": "This is one small glass. Its step scatters from glass to glass by 0.6 to 1.2 V, depending on the layer, so only the mean of many is a prediction. A state's shares are as the DFT code divides it among the atoms, and another division would give other shares.", "zero_of_the_shifts": "The blank only adds HfO₂ to HfO₂, which should shift nothing, yet its vacuum step lies 0.26 ± 0.05 V from that of the stack with no layer, for an unknown cause. So the zero of these shifts is unsure by about that much, and those from the blank were mostly more negative than the measured ones.", "threshold_shift_of_all_cells_V": {"mean": -1.014, "standard_error": 0.09, "cells": 125, "mean_from_the_stack_with_no_layer": -0.749}, "r2SCAN": {"vacuum_step_hafnia_less_silica_eV": -1.531, "slab_gap_eV": 3.544, "highest_filled_state_shares": {"Si": 0.05, "O": 0.93, "Hf": 0.0, "Y": 0.0, "Rb": 0.02}, "lowest_empty_state_shares": {"Si": 0.0, "O": 0.4, "Hf": 0.59, "Y": 0.01, "Rb": 0.0}, "threshold_shift_V": 0.052, "largest_force_left_eV_per_angstrom": 0.087, "dopants": {"Rb": {"effective_coordination_number": 5.92, "oxygen_bond_angstrom": 3.003, "share_of_its_oxygens_on_Si": 1.0, "share_of_its_oxygens_on_Hf": 0.0}, "Y": {"effective_coordination_number": 5.03, "oxygen_bond_angstrom": 2.244, "share_of_its_oxygens_on_Si": 0.42, "share_of_its_oxygens_on_Hf": 0.67}}, "Si_O_Si_bridges": 42, "oxygens_on_one_Si": 12, "O_O_bonds": 0}, "structure_from_the_learned_potentials": {"cell_angstrom": [10.5, 10.5, 29.0], "elements": "Si O Si O O O O O O Si O O Si O O O Si O O O Si O O O Si O O O O O Si O Si Si Si Si Si Si O O O O O Si Si O O O Si O O Si O Si Si O O Si O Si O O O O Si O O O O O Si O O Hf O O O O O O O O Hf Hf O Hf O O Hf O O O O O O O O O Hf Hf Hf Hf Hf Hf Hf O Hf O O O O O Hf Hf Hf Hf O O O Hf O O O Hf O O O Hf O O O O O Hf Hf O O O O Hf O Hf O O O O O Y O Y O Y Y Rb O Y Y O Rb O O O", "tags": "001010011000010001111111000001010000111000110110110101100110010001101110211221221112112121212112221212111221111211212211222211222212122112121221111111111111111111", "positions_angstrom": [[4.132, 8.754, 5.839], [2.688, 8.373, 5.137], [9.49, 7.336, 13.063], [7.721, 10.191, 6.2], [8.11, 7.97, 12.439], [3.812, 10.216, 6.447], [1.936, 1.716, 5.958], [5.99, 1.216, 12.585], [3.095, 8.147, 12.754], [5.612, 3.394, 6.551], [0.353, 2.418, 8.047], [10.269, 0.332, 6.553], [8.254, 7.881, 8.375], [9.203, 2.816, 10.216], [8.756, 3.938, 7.81], [3.432, 5.638, 8.257], [9.342, 2.672, 8.641], [1.207, 1.947, 16.341], [0.129, 6.952, 11.959], [4.543, 0.329, 10.429], [4.011, 7.461, 11.614], [4.286, 2.894, 10.176], [6.831, 4.258, 10.42], [1.219, 6.227, 9.666], [0.407, 1.832, 6.509], [3.043, 1.366, 8.227], [9.001, 9.326, 8.357], [4.945, 4.82, 6.128], [0.233, 7.231, 5.459], [7.786, 7.569, 9.892], [9.237, 6.753, 5.897], [3.4, 7.583, 10.078], [8.638, 3.799, 6.183], [2.546, 6.866, 8.882], [3.883, 5.871, 6.702], [1.753, 7.31, 5.985], [0.358, 5.694, 10.922], [6.02, 0.667, 11.06], [2.132, 1.336, 10.777], [9.83, 2.774, 5.682], [2.514, 5.866, 5.807], [5.71, 3.415, 8.155], [8.304, 3.551, 12.548], [1.586, 4.02, 13.118], [7.04, 8.724, 5.981], [4.221, 5.883, 12.07], [7.981, 6.88, 18.343], [8.46, 1.379, 8.163], [5.829, 3.149, 9.724], [7.095, 9.922, 10.951], [4.424, 7.41, 6.727], [7.113, 8.324, 11.174], [5.634, 8.903, 5.177], [4.265, 5.121, 13.49], [8.354, 3.988, 11.025], [9.16, 6.843, 7.52], [8.917, 5.226, 5.469], [3.396, 1.481, 9.875], [5.593, 7.933, 11.562], [3.354, 1.25, 6.658], [6.888, 8.104, 7.503], [9.313, 5.268, 10.655], [7.098, 3.296, 5.886], [4.581, 2.198, 6.147], [8.854, 0.055, 7.313], [0.998, 5.255, 14.006], [6.64, 1.784, 10.067], [1.863, 7.658, 7.604], [3.205, 3.879, 13.367], [5.681, 4.577, 14.104], [0.274, 1.98, 15.021], [8.114, 7.74, 5.234], [9.172, 1.591, 23.808], [7.056, 5.034, 18.233], [8.364, 5.056, 20.101], [6.363, 1.589, 23.859], [9.173, 5.093, 23.806], [7.988, 8.715, 20.173], [1.433, 3.34, 22.047], [3.928, 8.59, 23.81], [1.036, 5.292, 16.516], [2.924, 3.467, 18.06], [1.42, 8.71, 18.439], [10.467, 10.338, 23.435], [7.997, 3.184, 18.235], [4.243, 3.349, 19.656], [3.923, 1.596, 23.804], [5.431, 5.218, 19.681], [7.801, 1.591, 22.336], [5.51, 3.556, 17.774], [3.964, 6.839, 21.85], [2.668, 10.391, 18.299], [9.179, 8.592, 23.809], [8.934, 6.118, 14.011], [3.19, 6.422, 17.985], [3.92, 5.094, 23.81], [6.362, 5.089, 23.86], [3.958, 3.347, 21.85], [6.609, 1.615, 17.769], [5.217, 6.84, 23.435], [9.912, 4.932, 15.452], [2.552, 5.091, 22.334], [9.234, 3.109, 19.795], [9.249, 7.088, 19.815], [4.137, 6.823, 19.763], [6.683, 3.34, 22.046], [10.47, 6.84, 23.431], [0.454, 6.693, 18.83], [10.486, 8.786, 19.897], [2.815, 1.727, 20.089], [0.336, 3.578, 18.68], [9.209, 3.339, 21.852], [1.559, 5.111, 18.446], [1.472, 1.633, 18.37], [7.8, 5.091, 22.335], [4.244, 10.389, 19.558], [9.212, 10.339, 21.851], [1.114, 5.091, 23.857], [9.539, 3.043, 15.203], [9.263, 10.401, 19.641], [1.113, 1.589, 23.863], [6.37, 8.592, 23.861], [6.687, 10.339, 22.043], [5.213, 3.341, 23.433], [0.168, 10.316, 17.929], [8.07, 0.033, 17.956], [6.688, 6.842, 22.049], [5.22, 10.339, 23.434], [1.436, 10.341, 22.047], [3.963, 10.337, 21.852], [0.061, 1.468, 19.843], [9.213, 6.842, 21.849], [7.738, 8.404, 15.902], [2.556, 8.592, 22.335], [2.549, 1.591, 22.336], [2.732, 8.454, 20.1], [2.759, 5.086, 20.222], [1.439, 6.842, 22.041], [5.215, 8.476, 19.53], [10.463, 3.339, 23.436], [5.384, 10.447, 17.857], [7.805, 8.591, 22.337], [1.12, 8.589, 23.858], [8.036, 1.518, 20.261], [5.338, 1.682, 19.639], [1.054, 2.582, 13.67], [10.321, 8.296, 14.054], [6.934, 2.632, 13.94], [1.167, 4.445, 11.609], [4.151, 4.903, 16.617], [6.645, 1.772, 15.855], [1.865, 7.342, 14.512], [9.714, 9.471, 15.966], [3.237, 0.596, 13.155], [3.745, 6.09, 14.719], [6.773, 8.711, 17.944], [7.0, 6.562, 15.147], [1.192, 8.324, 16.423], [10.221, 0.516, 11.557], [5.811, 6.231, 16.974], [10.16, 0.563, 14.623], [8.156, 5.179, 16.358]]}, "structure_after_r2SCAN": {"cell_angstrom": [10.5, 10.5, 29.0], "elements": "Si O Si O O O O O O Si O O Si O O O Si O O O Si O O O Si O O O O O Si O Si Si Si Si Si Si O O O O O Si Si O O O Si O O Si O Si Si O O Si O Si O O O O Si O O O O O Si O O Hf O O O O O O O O Hf Hf O Hf O O Hf O O O O O O O O O Hf Hf Hf Hf Hf Hf Hf O Hf O O O O O Hf Hf Hf Hf O O O Hf O O O Hf O O O Hf O O O O O Hf Hf O O O O Hf O Hf O O O O O Y O Y O Y Y Rb O Y Y O Rb O O O", "tags": "001010011000010001111111000001010000111000110110110101100110010001101110211221221112112121212112221212111221111211212211222211222212122112121221111111111111111111", "positions_angstrom": [[4.132, 8.754, 5.839], [2.688, 8.373, 5.137], [9.411, 7.367, 12.773], [7.721, 10.191, 6.2], [8.169, 8.234, 12.198], [3.812, 10.216, 6.447], [1.936, 1.716, 5.958], [6.017, 1.115, 12.45], [3.095, 7.98, 12.728], [5.612, 3.394, 6.551], [0.353, 2.418, 8.047], [10.269, 0.332, 6.553], [8.254, 7.881, 8.375], [9.131, 2.78, 10.221], [8.756, 3.938, 7.81], [3.432, 5.638, 8.257], [9.342, 2.672, 8.641], [1.074, 1.77, 15.836], [0.089, 6.89, 11.752], [4.387, 0.331, 10.406], [3.985, 7.335, 11.561], [4.234, 2.907, 10.174], [6.763, 4.176, 10.493], [1.188, 6.234, 9.545], [0.407, 1.832, 6.509], [3.043, 1.366, 8.227], [9.001, 9.326, 8.357], [4.945, 4.82, 6.128], [0.233, 7.231, 5.459], [7.718, 7.469, 9.831], [9.237, 6.753, 5.897], [3.402, 7.615, 10.044], [8.638, 3.799, 6.183], [2.546, 6.866, 8.882], [3.883, 5.871, 6.702], [1.753, 7.31, 5.985], [0.27, 5.636, 10.706], [5.905, 0.615, 10.925], [2.028, 1.434, 10.756], [9.83, 2.774, 5.682], [2.514, 5.866, 5.807], [5.71, 3.415, 8.155], [8.394, 3.721, 12.563], [1.38, 3.723, 12.68], [7.04, 8.724, 5.981], [4.087, 5.702, 11.786], [8.022, 6.706, 17.659], [8.46, 1.379, 8.163], [5.774, 3.119, 9.711], [6.837, 9.812, 10.637], [4.424, 7.41, 6.727], [7.021, 8.288, 11.048], [5.634, 8.903, 5.177], [4.028, 4.81, 13.126], [8.328, 4.005, 10.992], [9.16, 6.843, 7.52], [8.917, 5.226, 5.469], [3.307, 1.522, 9.87], [5.614, 7.724, 11.649], [3.354, 1.25, 6.658], [6.888, 8.104, 7.503], [9.209, 5.272, 10.442], [7.098, 3.296, 5.886], [4.581, 2.198, 6.147], [8.854, 0.055, 7.313], [0.791, 4.935, 13.606], [6.541, 1.716, 9.935], [1.863, 7.658, 7.604], [2.995, 3.574, 12.922], [5.425, 4.312, 13.805], [0.035, 1.757, 14.603], [8.114, 7.74, 5.234], [8.959, 1.479, 23.239], [6.968, 4.911, 17.675], [8.169, 4.948, 19.538], [6.15, 1.476, 23.289], [8.96, 4.981, 23.237], [7.789, 8.546, 19.587], [1.22, 3.227, 21.478], [3.715, 8.477, 23.24], [0.38, 5.345, 16.038], [2.787, 3.385, 17.46], [1.251, 8.636, 18.005], [10.254, 10.226, 22.866], [7.938, 3.088, 17.649], [4.04, 3.236, 19.127], [3.71, 1.484, 23.235], [5.258, 5.13, 19.134], [7.587, 1.478, 21.766], [5.43, 3.392, 17.402], [3.751, 6.726, 21.28], [2.524, 10.28, 17.778], [8.966, 8.479, 23.24], [8.684, 6.158, 13.562], [3.02, 6.24, 17.356], [3.707, 4.981, 23.241], [6.149, 4.977, 23.29], [3.745, 3.234, 21.28], [6.48, 1.446, 17.47], [5.004, 6.728, 22.866], [9.527, 4.695, 14.773], [2.339, 4.979, 21.764], [9.105, 3.002, 19.237], [9.119, 6.949, 19.261], [3.925, 6.641, 19.187], [6.47, 3.228, 21.477], [10.257, 6.728, 22.862], [0.429, 6.55, 18.527], [10.283, 8.675, 19.402], [2.588, 1.66, 19.548], [0.244, 3.439, 18.185], [8.996, 3.226, 21.283], [1.364, 5.019, 17.756], [1.282, 1.509, 17.878], [7.587, 4.978, 21.766], [4.072, 10.197, 19.047], [8.999, 10.226, 21.282], [0.9, 4.978, 23.287], [9.27, 2.746, 14.902], [9.074, 10.276, 19.105], [0.9, 1.477, 23.293], [6.156, 8.479, 23.292], [6.473, 10.227, 21.474], [5.0, 3.228, 22.864], [0.015, 10.246, 17.469], [7.935, -0.176, 17.399], [6.475, 6.729, 21.479], [5.007, 10.226, 22.864], [1.223, 10.228, 21.478], [3.75, 10.224, 21.283], [-0.143, 1.348, 19.357], [9.0, 6.729, 21.28], [7.473, 8.289, 15.374], [2.342, 8.479, 21.766], [2.336, 1.478, 21.767], [2.582, 8.365, 19.581], [2.571, 4.949, 19.64], [1.226, 6.73, 21.472], [5.022, 8.288, 19.011], [10.25, 3.226, 22.866], [5.268, 10.27, 17.424], [7.592, 8.478, 21.767], [0.907, 8.476, 23.289], [7.804, 1.417, 19.632], [5.107, 1.526, 19.178], [0.757, 2.325, 13.219], [10.274, 8.188, 13.824], [6.937, 2.53, 13.814], [1.016, 4.279, 11.205], [4.157, 4.669, 16.147], [6.351, 1.606, 15.564], [1.664, 7.07, 14.317], [9.463, 9.313, 15.601], [3.212, 0.486, 13.174], [3.444, 5.728, 14.353], [6.587, 8.484, 17.44], [6.704, 6.515, 14.586], [1.024, 8.173, 16.092], [10.202, 0.236, 11.217], [5.67, 6.205, 16.531], [9.896, 0.349, 14.227], [7.71, 4.87, 15.637]]}, "run_times": ["melt and quench of 2 cells with the learned potential PET-MAD, 64 runs (162 atoms): 2,376 to 4,956 s each on 4 vCPUs (AMD EPYC, Intel Xeon).", "r²SCAN relaxation, 126 runs (162 atoms): 130 to 880 s each on 16 vCPUs (AMD EPYC, Intel Xeon).", "HSE06 single point, 4 runs (162 atoms): 788 to 1,684 s each on 16 vCPUs (Intel Xeon)."]}